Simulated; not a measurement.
{"formula": "YPtIn2", "space_group": "Cmcm", "property": "optical response and colour of a metal", "method": {"name": "r²SCAN", "program": "dft", "known_error": "In our tests on 21 metals, its reflectance near 633 nm missed the measured one by 4 percentage points in the median, but by 19 to 28 in copper, TiN and AuAl₂, and in an earlier test by 38 in VN."}, "notes": ["The spectrum is that of independent particles, without local fields or spin–orbit coupling. The free electrons' damping isn't calculated, but taken as 0.1 eV. The transitions between bands are smeared by 0.1 eV, and their lifetimes, which would smooth peaks and dips, are left out.", "A reflectance is a flat surface's at normal incidence, and the colour is that of its mirror reflection in daylight. They and ε are means over polarisations. The film is free-standing and has that mean ε, and the sunlight is AM1.5G. The sphere is far smaller than the wavelength, and a value for a range is a mean over photon energy.", "The lowest plasmon is taken as the first energy at which ε₁ rises through zero with an ε₂ under 2, or under 5 if that zero is sharp. The strongest peak of energy loss can lie far higher. Over 8 eV ε₁ often grazes zero, so the plasmon can be many eV wide, and another zero could have counted. Its energy hasn't been tested against measurement."], "structure": {"cell": {"a": 4.442, "b": 10.542, "c": 7.513}, "sites": [["Y", "4c", 0, 0.0737, 0.25], ["Pt", "4c", 0, 0.7885, 0.25], ["In", "8f", 0, 0.3623, 0.0491]], "relaxed_in": "r²SCAN", "starting_structure": "a calculated one from the Alexandria database"}, "values": {"unscreened_plasma_energy_of_free_electrons_eV": 3.93, "least_unscreened_plasma_energy_over_polarisations_eV": 3.32, "polarisation_of_plasmon_and_onset": "along a", "lowest_plasmon_eV": 12.64, "interband_onset_eV": null, "reflectance_percent": {"450 nm": 52, "550 nm": 53, "633 nm": 57, "650 nm": 57}, "permittivity_at_633_nm": {"ε1": -1.8, "ε2": 22}, "interband_ε2": {"0.5 eV": 37, "0.75 eV": 28, "1 eV": 21, "1.25 eV": 28, "1.5 eV": 25, "2 eV": 21, "3 eV": 12, "5 eV": 7.5}, "plasmonic_quality_−ε1/ε2_at_633_nm": 0.08, "colour_CIELAB": {"L*": 78, "a*": 2, "b*": 2, "C*": 2}, "sunlight_absorbed_by_an_opaque_piece_percent": 44, "daylight_through_a_10_nm_film_percent": 24, "width_of_hyperbolic_range_eV": 0.0, "absorption_of_a_small_sphere_in_water_um2_per_um3": {"400 to 700 nm": 16, "700 to 1350 nm": 5.2}, "mean_interband_ε2_from_800_to_2500_nm": 27}, "ground_state": {"method": "r²SCAN", "program": "dft", "energy_above_hull_meV_per_atom": 0, "magnetic_order": "none"}, "notes_on_the_results": {"notes": ["The free electrons' plasma energy is 3.93 eV (4.6 along a, 3.7 along b and 3.3 along c). The plasmon is given for light polarised along a, where the crystal conducts best. That polarisation's ε₁ first rises through zero at 1.29 eV, but with an ε₂ of 13 that is too damped to count as a plasmon. The lowest zero that is sharp, or has little loss, is the plasmon at 12.64 eV.", "Up to 8 eV, the mean ε₂ of the transitions between bands has a local peak of 28 at 1.3 eV. For light polarised along a, the ε₂ of the transitions between bands is already over 1 at 0.3 eV, the lowest energy that is looked at, so no onset is given. A clear window, in which it stays under 1 just above the plasmon, is looked for only where the plasmon lies under 5 eV.", "At 633 nm, depending on the polarisation, it reflects 55% along a, 59% along b and 57% along c, a contrast of 4 points.", "The absorption of a small sphere of it in water has no strong, clear peak between 0.5 and 5 eV, but rises to 72 μm² per μm³ by 5 eV. The sphere's plasmon needs ε₁ near −3.5 and a small ε₂.", "From 2.99 eV to 4.83 eV, ε₁ is negative for one polarisation and positive for another, and that is the widest of several such stretches. But to count as hyperbolic it has to be larger in size than ε₂ in both, and no such range is 0.05 eV wide. Within that stretch it comes nearest at 4.00 eV, where ε is 3.7 + 11i along a, −0.66 + 6.6i along b and −4.9 + 8.9i along c."]}, "run_times": {"this_property": ["r²SCAN single point with independent-particle optics (8 atoms, 320 k-points, 71 empty bands): 47 min on 4 vCPUs (AMD EPYC)."]}}